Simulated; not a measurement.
{"formula": "Mg4Au2In5", "space_group": "P2/m", "property": "Mössbauer parameters", "of": {"nucleus": "197Au"}, "method": {"name": "r²SCAN", "program": "dft", "known_error": "Those of linear gold(I) were 11 to 38% too small, and those of square-planar gold(III) up to 1.9 mm/s off, most of all where the measured one is near zero."}, "notes": ["Spin–orbit coupling is left out, which can move the gradients at and beside Au and In. In our tests it moved some heavy elements' by next to nothing, and Bi's in Bi₂Se₃ by over half.", "The line was fitted to shifts from −1.47 to +2.45 mm/s, so one outside that range may be further off."], "structure": {"cell": {"a": 7.692, "b": 3.274, "c": 9.509, "beta": 92.87}, "sites": [["Mg", "2m", 0.2904, 0, 0.5732], ["Mg", "2m", 0.2955, 0, 0.1425], ["Au", "2n", 0.4125, 0.5, 0.3612], ["In", "1b", 0, 0.5, 0], ["In", "2n", 0.0321, 0.5, 0.3319], ["In", "2n", 0.353, 0.5, 0.8647]], "relaxed_in": "r²SCAN", "starting_structure": "a calculated one from the Alexandria database"}, "values": {"sites": {"Au": {"isomer_shift_mm_per_s": null, "quadrupole_splitting_mm_per_s": 1.84, "Vzz_1e21_V_per_m2": 16.6, "asymmetry": 0.53, "Vzz_axis": "along b"}}}, "ground_state": {"method": "r²SCAN", "program": "dft", "energy_above_hull_meV_per_atom": 17, "magnetic_order": "none"}, "notes_on_the_results": {"notes": ["The parameters are for atoms at rest. Velocities are for the γ ray of 77.3 keV. The splitting has the sign of eQVzz, for the ground level's tabulated quadrupole moment Q of +547 mb (Stone, IAEA, INDC(NDS)-0833, 2021).", "At Au the isomer shift comes out as +4.42 mm/s.", "By Löwdin's projections in the DFT code, Au's d orbitals hold 9.77 electrons, and dxy + dx²−y² − (dxz + dyz)/2 − dz² is −0.04, with z along the axis of Vzz. These counts move charge from anions to cations, so they compare only between sites with like neighbours, and to about 0.03 electron. A positive imbalance makes Vzz more positive, but uneven p orbitals, which aren't counted, often outweigh it.", "The isomer shift is against a source in Pt, from the density at the nucleus by a straight line that is fitted to the measured shifts of 12 sites. It misses those by nearly a fifth of their range, so the shift isn't given as a value."]}, "run_times": {"this_property": ["r²SCAN single point with electric field gradients (11 atoms, 780 k-points): 80 s on 4 vCPUs (Intel Xeon).", "r²SCAN single point with electric field gradients on a coarser k-mesh as a check (11 atoms, 360 k-points): 35 s on 4 vCPUs (Intel Xeon).", "r²SCAN single point (11 atoms, 360 k-points): 14 s on 16 vCPUs (AMD EPYC).", "Together these used 11 vCPU-minutes."]}}